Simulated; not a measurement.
{"formula": "Y5S6", "space_group": "C2/m", "property": "Bader charges", "method": {"name": "r²SCAN, with Bader's analysis of the density", "program": "our DFT code", "known_error": "In our tests on over 100 crystals, our DFT code's and VASP's mean charges of an element differed by 0.01 e in the median, and by about 0.3 e at most, in perchlorates, where our DFT code's match a calculation with all the electrons."}, "notes": ["A Bader charge is not an oxidation state: in a salt it's usually smaller, and in an alloy it also counts how the atoms share the space.", "Our own script averages the atoms' charges, and gives any maximum of the density on a bond between two like atoms of a non-metal or metalloid to those atoms.", "Electrons between the atoms, as in an electride, count as an atom's unless the density has a maximum there."], "structure": {"cell": {"a": 6.761, "b": 11.697, "c": 6.74, "beta": 109.44}, "sites": [["Y", "2a", 0, 0, 0], ["Y", "4g", 0, 0.3373, 0], ["Y", "4h", 0, 0.1664, 0.5], ["S", "4i", 0.2491, 0, 0.746], ["S", "8j", 0.2482, 0.1676, 0.2478]], "relaxed_in": "r²SCAN", "starting_structure": "a calculated one from the Alexandria database"}, "values": {"mean_charges_e": {"Y": 1.85, "S": -1.54}, "mean_basin_volumes_Å3": {"Y": 14.9, "S": 29.4}}, "ground_state": {"method": "r²SCAN", "program": "our DFT code", "energy_above_hull_meV_per_atom": 0, "magnetic_order": "none"}, "run_times": {"this_property": ["Our DFT code, r²SCAN single point with Bader charges (11 atoms, 360 k-points): 10 s on 16 vCPUs (AMD EPYC)."]}}